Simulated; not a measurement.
{"property": "hyperfine couplings of a paramagnetic defect, as ESR and ENDOR would see them", "host": "monoclinic ZrO₂", "formula": "ZrO2", "defect": "Sr on a site of Zr next to an interstitial H", "symbol": "Sr_Zr–H_i", "charge": 0, "spin_S": "1/2", "method": "Every coupling is calculated by DFT, and not measured, in the plane-wave PAW program VASP 6.6.1 (a patched build), with the tensors as in Szász, Hornos, Marsman and Gali (Phys. Rev. B 88, 075202). Each is under its method's name: the screened hybrid HSE06; DD-PBE0, an unscreened hybrid with a share of 1/ε∞ = 0.206 of exact exchange (with ε∞ from r²SCAN in our DFT code); the meta-GGA r²SCAN; or the GGA PBEsol. With less exact exchange a trapped carrier tends to spread further. The cell has 144 sites, on r²SCAN's lattice from our DFT code, with the Γ point alone, a cutoff of 400 eV and the PAW files H, O, Sr_sv_GW and Zr_sv_GW. The starting structure and the spin came from an earlier search over sites, shapes and spins, in r²SCAN and HSE06 in our DFT code. HSE06 relaxed it at that spin, aiming at forces under 0.05 eV/Å. Each method was then made self-consistent at that one structure and spin, from HSE06's orbitals. The contact term includes VASP's perturbative term for the core's polarisation at O, which VASP finds with a GGA's potential in every method. It leaves out the frozen core's polarisation at Sr and Zr. The calculation is scalar-relativistic, with no spin–orbit coupling, and so has no g shift and no orbital term. It has no vibrations either. Nuclear spins, moments and abundances are from EasySpin's table, after Stone (IAEA INDC(NDS)-0658 and 0650).", "lab_check": "For nuclei other than transition-metal guests' own, the method passed its check against 73 measured couplings of 45 centres: HSE06's median error in a coupling's size was 7%, with 65 within 30%. DD-PBE0's was 7%, r²SCAN's 10% and PBEsol's 19%. HSE06's median error in 16 measured quadrupole couplings' sizes was 8%, and 58 of 71 centres had the point group of their source's model. Signs weren't checked, and many of the measured values were read from abstracts or from others' tables. Another 8 measured centres have no finished calculation.", "known_error": "In tests in HSE06 on a few centres, the largest coupling of the atom with the most spin changed by up to 7% in a cell twice as large (5 centres, in SiC, AlN, Si₃N₄ and HfO₂), by up to 3% with a higher cutoff and finer grids (9 centres), and by under 1% when relaxed further (10). In the first two of those tests, weaker couplings changed by up to 11% and 6%. All of those were at the Γ point. For five more centres in smaller cells of InGaZnO₄, In₂O₃ and ZnO, three of them at a mean-value point, the higher cutoff and finer grids changed none by over 4%. In narrower gaps the spin reaches further, and the errors are larger: for Se⁺ in Si, in PBEsol, 512 sites on a mesh changed the nearest Si's coupling by about 20%, and a weaker one by over a factor of two. Each PAW file was tested on a few small radicals or free ions, against all-electron X2C in PySCF in the same functional, with the coupling's operator by our own code. Each isotope below has VASP's error in a for the worst test with s-like spin, and for the worst with pure p or d spin, whose a comes from polarisation alone, where there was such a test. Those errors are percentages of the all-electron HSE06 value, and a positive one lies on the side away from zero. With p or d spin, much of r²SCAN's and PBEsol's difference from HSE06 in a is this error in the core's treatment, so b and the atoms' spins compare the functionals more fairly. The field gradients weren't tested in that way. Quadrupole couplings of B, Zn, Ga, Ge and In may be somewhat off. Searching 61 defects again, with three times the random moves, found a lower state at 7 of their 183 stable charges (4%).", "definitions": "Couplings are for H = S·A·I, with the state's whole spin S, and include the sign of the isotope's magnetic moment. The isotropic part a is the contact term. The axial part b is half of the dipolar principal value of largest size, so an axial tensor has a + 2b along its axis and a − b across it. At g = 2, 28.0 MHz splits a line by 1 mT. Vzz is the electric field gradient's principal value of largest size, and η is |Vxx − Vyy|/|Vzz|. In the methods other than HSE06, b and Vzz are from the principal values whose axes lie nearest to HSE06's. An atom's spin is the net spin, in electrons, of all the space that is nearer to it than to any other atom, so a vacancy's is shared among its neighbours. The parts by angular momentum are those within its PAW sphere, which misses much of a diffuse orbital and can take in some of a neighbour's. Places are in Å from the defect's middle. They and the axes are in the Cartesian frame of the primitive cell below. A small v is a vacancy.", "notes": ["In the search this charge was never the lowest, at any Fermi level in the gap, so it would be seen only out of equilibrium, as after light or irradiation.", "A small a of Zr is rough, and wasn't used in finding the point group. The couplings were calculated with VASP's fine grid doubled. "], "structure_in_HSE06": {"in_words": "One Sr lies on a 7-fold site of Zr, with 7 O at 2.32 to 2.51 Å and 1 H at 2.78 Å. One H lies between the sites, with 1 O at 0.97 Å. Those two atoms are 2.78 Å apart.", "atoms_as_element_x_y_z_spin": ["Sr 0.33 1.35 -0.05 0.02", "H -0.33 -1.35 0.05 0.00", "O -0.76 -0.64 0.56 0.00", "O -1.33 -2.96 -0.37 0.00", "O 1.06 -2.58 1.33 0.00", "O 1.22 2.83 1.50 0.00", "Zr -2.67 -1.53 0.36 0.00", "O -1.84 2.23 -0.43 0.56", "O 1.65 2.88 -1.35 0.00", "O -0.42 0.47 -2.17 0.00", "O 2.07 -0.02 -1.16 0.00", "O 1.57 0.04 1.69 0.00", "O 1.46 -2.51 -1.28 0.00", "Zr -0.01 -1.05 2.62 0.00", "O -1.80 -2.13 2.28 0.00", "Zr 0.41 -4.08 -0.08 0.00", "Zr 2.63 -1.40 0.34 0.00", "O -3.68 2.68 -1.32 0.41"]}, "spin_on_all_atoms_by_element": {"HSE06": {"H": 0.0, "O": 1.01, "Sr": 0.02, "Zr": -0.03}, "DD-PBE0": {"H": 0.0, "O": 1.01, "Sr": 0.02, "Zr": -0.03}, "r²SCAN": {"H": 0.0, "O": 1.01, "Sr": 0.02, "Zr": -0.03}, "PBEsol": {"H": 0.0, "O": 1.0, "Sr": 0.02, "Zr": -0.02}}, "isotopes": {"⁸⁷Sr": {"I": "9/2", "γ/2π_MHz/T": -1.851, "Q_barn": 0.305, "natural_abundance_percent": 7.0, "tests_on_radicals": {"with s-like spin": {"all_electron_a_in_HSE06_MHz": -405, "VASP's_error_percent": {"HSE06": -2, "r²SCAN": 24, "PBEsol": -1}}, "VASP's_error_in_b_in_HSE06_percent": 8}}, "¹H": {"I": "1/2", "γ/2π_MHz/T": 42.577, "natural_abundance_percent": 99.9885, "tests_on_radicals": {"with s-like spin": {"all_electron_a_in_HSE06_MHz": 1440, "VASP's_error_percent": {"HSE06": 0, "r²SCAN": 1, "PBEsol": 0}}}}, "¹⁷O": {"I": "5/2", "γ/2π_MHz/T": -5.774, "Q_barn": -0.0256, "natural_abundance_percent": 0.038, "tests_on_radicals": {"with s-like spin": {"all_electron_a_in_HSE06_MHz": -275, "VASP's_error_percent": {"HSE06": 3, "r²SCAN": 15, "PBEsol": 6}}, "with pure p spin": {"all_electron_a_in_HSE06_MHz": -58.8, "VASP's_error_percent": {"HSE06": 5, "r²SCAN": 69, "PBEsol": 19}}, "VASP's_error_in_b_in_HSE06_percent": 2}}, "⁹¹Zr": {"I": "5/2", "γ/2π_MHz/T": -3.975, "Q_barn": -0.176, "natural_abundance_percent": 11.22, "tests_on_radicals": {"with pure d spin": {"all_electron_a_in_HSE06_MHz": 241, "VASP's_error_percent": {"HSE06": 16, "r²SCAN": 58}}, "with s-like spin": {"all_electron_a_in_HSE06_MHz": -255, "VASP's_error_percent": {"HSE06": -12, "r²SCAN": -9, "PBEsol": -10}}, "VASP's_error_in_b_in_HSE06_percent": 0}}}, "about_the_shells": "No symmetry was imposed on the runs. The approximate point group has those of the crystal's operations that keep the nearby atoms within 0.07 Å (0.2 Å in a flexible network, if its bonds match), and the main spins and their couplings within 15%, in HSE06 or on a mesh if one was run. Spins and tensors are averaged over it, since the supercell and its k-point often have less symmetry than the defect. Where they split like nuclei by more than that, the group found is too low. A shell is the nuclei of one element that lie about as far from the defect's middle and whose principal values match within about 5% of the largest, by symmetry or by chance. Its values are their mean, and its place, neighbours and axis are those of one of them. Only the defect's own atoms, those with the most spin and the most strongly coupled are given, and none that lies nearly as close to the defect's image in the next cell. The values are for one frozen structure, whose spin can be gathered on fewer atoms than ESR finds. A real centre that hops or tunnels between like distortions shows their average, and one on another of the host's sites may differ.", "approximate_point_group": "C1", "shells": [{"nucleus": "⁸⁷Sr", "count": 1, "role": "the defect's own", "place_Å": "0.33 1.35 -0.05", "from_the_nearest_atom_with_the_most_spin_Å": 2.37, "neighbours": "7 O at 2.32 to 2.51 Å and 1 H at 2.78 Å", "spin_on_each_atom": {"HSE06": 0.018, "DD-PBE0": 0.018, "r²SCAN": 0.018, "PBEsol": 0.019}, "spin_in_its_sphere_in_HSE06": {"s": 0.008, "p": 0.01, "d": 0.01, "f": 0.002}, "isotropic_a_MHz": {"HSE06": -17.7, "DD-PBE0": -17.5, "r²SCAN": -23.2, "PBEsol": -14.7}, "axial_b_MHz": {"HSE06": -5.38, "DD-PBE0": -5.41, "r²SCAN": -5.61, "PBEsol": -5.72}, "principal_values_in_HSE06_MHz": [-28.5, -12.3, -12.3], "axis_of_b_in_HSE06": "0.89 -0.45 0.10", "quadrupole_coupling_eQVzz/h_MHz": {"HSE06": -75.8, "DD-PBE0": -75.6, "r²SCAN": -77.4, "PBEsol": -73.2}, "η_in_HSE06": 0.88}, {"nucleus": "¹H", "count": 1, "role": "the defect's own", "place_Å": "-0.33 -1.35 0.05", "from_the_nearest_atom_with_the_most_spin_Å": 3.91, "neighbours": "1 O at 0.97 Å, 1 Zr at 2.37 Å and 1 Sr at 2.78 Å", "spin_on_each_atom": {"HSE06": 0.0, "DD-PBE0": 0.0, "r²SCAN": 0.0, "PBEsol": 0.0}, "isotropic_a_MHz": {"HSE06": -0.01, "DD-PBE0": -0.01, "r²SCAN": -0.02, "PBEsol": 0.0}, "axial_b_MHz": {"HSE06": 0.97, "DD-PBE0": 0.96, "r²SCAN": 0.93, "PBEsol": 0.87}, "principal_values_in_HSE06_MHz": [1.92, -1.03, -0.93], "axis_of_b_in_HSE06": "-0.37 0.92 -0.17"}, {"nucleus": "¹⁷O", "count": 1, "role": "the one with the most spin in HSE06", "place_Å": "-1.84 2.23 -0.43", "neighbours": "2 Zr at 2.05 to 2.12 Å, 1 O at 2.09 Å and 1 Sr at 2.37 Å", "spin_on_each_atom": {"HSE06": 0.558, "DD-PBE0": 0.549, "r²SCAN": 0.53, "PBEsol": 0.484}, "spin_in_its_sphere_in_HSE06": {"s": 0.011, "p": 0.48}, "isotropic_a_MHz": {"HSE06": -56.2, "DD-PBE0": -52.0, "r²SCAN": -84.0, "PBEsol": -37.9}, "core's_part_of_a_in_HSE06_MHz": 78.0, "axial_b_MHz": {"HSE06": -90.4, "DD-PBE0": -88.8, "r²SCAN": -86.1, "PBEsol": -75.9}, "principal_values_in_HSE06_MHz": [-237, 35.0, 33.4], "axis_of_b_in_HSE06": "0.90 -0.19 0.39", "quadrupole_coupling_eQVzz/h_MHz": {"HSE06": -9.12, "DD-PBE0": -8.9, "r²SCAN": -8.33, "PBEsol": -7.22}, "η_in_HSE06": 0.26}, {"nucleus": "¹⁷O", "count": 1, "place_Å": "-3.68 2.68 -1.32", "from_the_nearest_atom_with_the_most_spin_Å": 2.09, "neighbours": "1 O at 2.09 Å and 4 Zr at 2.20 to 2.44 Å", "spin_on_each_atom": {"HSE06": 0.413, "DD-PBE0": 0.413, "r²SCAN": 0.407, "PBEsol": 0.392}, "spin_in_its_sphere_in_HSE06": {"s": 0.012, "p": 0.354}, "isotropic_a_MHz": {"HSE06": -80.3, "DD-PBE0": -76.0, "r²SCAN": -97.6, "PBEsol": -59.3}, "core's_part_of_a_in_HSE06_MHz": 57.6, "axial_b_MHz": {"HSE06": -67.1, "DD-PBE0": -66.9, "r²SCAN": -66.0, "PBEsol": -61.3}, "principal_values_in_HSE06_MHz": [-214, -13.8, -12.7], "axis_of_b_in_HSE06": "0.89 -0.10 0.45", "quadrupole_coupling_eQVzz/h_MHz": {"HSE06": -6.38, "DD-PBE0": -6.38, "r²SCAN": -6.2, "PBEsol": -5.76}, "η_in_HSE06": 0.03}, {"nucleus": "⁹¹Zr", "count": 1, "place_Å": "-4.33 4.25 -2.72", "from_the_nearest_atom_with_the_most_spin_Å": 3.93, "neighbours": "7 O at 2.04 to 2.31 Å", "spin_on_each_atom": {"HSE06": 0.007, "DD-PBE0": 0.007, "r²SCAN": 0.007, "PBEsol": 0.009}, "spin_in_its_sphere_in_HSE06": {"s": 0.001, "p": 0.002, "d": 0.002}, "isotropic_a_MHz": {"HSE06": -9.62, "DD-PBE0": -9.5, "r²SCAN": -8.0, "PBEsol": -6.46}, "axial_b_MHz": {"HSE06": -3.96, "DD-PBE0": -4.06, "r²SCAN": -4.26, "PBEsol": -4.63}, "principal_values_in_HSE06_MHz": [-17.5, -5.72, -5.6], "axis_of_b_in_HSE06": "0.05 -0.69 0.72", "quadrupole_coupling_eQVzz/h_MHz": {"HSE06": -22.4, "DD-PBE0": -22.4, "r²SCAN": -22.5, "PBEsol": -22.6}, "η_in_HSE06": 0.89}, {"nucleus": "⁹¹Zr", "count": 1, "place_Å": "-2.57 3.92 0.47", "from_the_nearest_atom_with_the_most_spin_Å": 2.05, "neighbours": "7 O at 2.03 to 2.44 Å", "spin_on_each_atom": {"HSE06": -0.017, "DD-PBE0": -0.016, "r²SCAN": -0.016, "PBEsol": -0.012}, "spin_in_its_sphere_in_HSE06": {"s": -0.003, "p": -0.001, "d": -0.013}, "isotropic_a_MHz": {"HSE06": 15.2, "DD-PBE0": 13.7, "r²SCAN": 12.6, "PBEsol": 9.86}, "axial_b_MHz": {"HSE06": 0.8, "DD-PBE0": 0.76, "r²SCAN": 0.72, "PBEsol": 0.63}, "principal_values_in_HSE06_MHz": [16.8, 15.1, 13.7], "quadrupole_coupling_eQVzz/h_MHz": {"HSE06": 30.4, "DD-PBE0": 30.5, "r²SCAN": 30.6, "PBEsol": 30.1}, "η_in_HSE06": 0.32}, {"nucleus": "⁹¹Zr", "count": 1, "place_Å": "-2.07 1.54 -2.42", "from_the_nearest_atom_with_the_most_spin_Å": 2.12, "neighbours": "7 O at 1.98 to 2.36 Å", "spin_on_each_atom": {"HSE06": -0.014, "DD-PBE0": -0.013, "r²SCAN": -0.013, "PBEsol": -0.01}, "spin_in_its_sphere_in_HSE06": {"s": -0.003, "d": -0.011}, "isotropic_a_MHz": {"HSE06": 14.1, "DD-PBE0": 13.7, "r²SCAN": 11.5, "PBEsol": 9.49}, "axial_b_MHz": {"HSE06": -1.05, "DD-PBE0": -1.08, "r²SCAN": -1.16, "PBEsol": -1.43}, "principal_values_in_HSE06_MHz": [15.9, 14.3, 12.0], "axis_of_b_in_HSE06": "0.62 -0.20 0.75", "quadrupole_coupling_eQVzz/h_MHz": {"HSE06": -44.2, "DD-PBE0": -44.2, "r²SCAN": -43.6, "PBEsol": -43.6}, "η_in_HSE06": 0.07}, {"nucleus": "⁹¹Zr", "count": 1, "place_Å": "-4.73 1.15 -0.06", "from_the_nearest_atom_with_the_most_spin_Å": 3.11, "neighbours": "7 O at 2.05 to 2.25 Å", "spin_on_each_atom": {"HSE06": -0.005, "DD-PBE0": -0.004, "r²SCAN": -0.004, "PBEsol": -0.003}, "spin_in_its_sphere_in_HSE06": {"s": -0.001, "d": -0.003}, "isotropic_a_MHz": {"HSE06": 4.2, "DD-PBE0": 4.09, "r²SCAN": 4.29, "PBEsol": 4.19}, "axial_b_MHz": {"HSE06": 0.17, "DD-PBE0": 0.15, "r²SCAN": 0.21, "PBEsol": 0.14}, "principal_values_in_HSE06_MHz": [4.54, 4.06, 4.02], "axis_of_b_in_HSE06": "0.48 0.71 -0.51", "quadrupole_coupling_eQVzz/h_MHz": {"HSE06": -22.1, "DD-PBE0": -22.1, "r²SCAN": -21.9, "PBEsol": -21.7}, "η_in_HSE06": 0.43}], "agreement_between_methods": {"about": "Each is against HSE06. The overlap is 1 − Σ|s − s′|/Σ(|s| + |s′|) over all atoms, and is 1 where their spins are the same. The counts and the mean are over the shells above that have a principal value of 5 MHz or more in HSE06, and the mean is of the changes' sizes, in the principal value whose axis lies nearest to that of HSE06's largest. DD-PBE0 has nearly HSE06's share of exact exchange in this host, so their agreement is little test.", "DD-PBE0": {"overlap_of_the_atoms'_spins": 0.99, "shells_with_the_same_sign_of_a": "6 of 6", "same_strongest_shell": true, "mean_change_in_the_largest_principal_value_percent": 3}, "r²SCAN": {"overlap_of_the_atoms'_spins": 0.97, "shells_with_the_same_sign_of_a": "6 of 6", "same_strongest_shell": true, "mean_change_in_the_largest_principal_value_percent": 12}, "PBEsol": {"overlap_of_the_atoms'_spins": 0.91, "shells_with_the_same_sign_of_a": "6 of 6", "same_strongest_shell": true, "mean_change_in_the_largest_principal_value_percent": 19}}, "host_crystal": {"space_group": "P2_1/c", "primitive_cell_Å": ["5.1534 0.0000 -0.0098", "0.0000 5.2249 0.0000", "-0.8617 0.0000 5.2606"], "supercell_matrix": [[-1, -2, -1], [1, -2, 1], [-2, 1, 1]], "nearest_image_Å": 12.5}, "run_times": ["a rough start in PBEsol or PBEsol+U, an HSE06 relaxation, and the couplings in HSE06 and then in the three other methods, in VASP (145 atoms): 13,771 s on 16 vCPUs (Intel Xeon)."]}